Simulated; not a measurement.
{"formula": "Ti3Bi", "space_group": "Pm-3n", "property": "plasma frequency and Fermi velocity", "method": {"name": "r²SCAN", "program": "The DFT code and BoltzTraP2 26.3.1", "known_error": "In our tests on 28 metals, its plasma frequencies missed the measured ones by 13% in the median and were mostly too high, most of all in the magnets Fe and FeSn, at 1.7 and 2.6 times the measured."}, "notes": ["BoltzTraP2 interpolated the bands from 140 irreducible k-points. The sums over the Fermi surface are at 300 K, without spin–orbit coupling. The plasma frequency is Drude's, unscreened. All electrons are taken to have one mean free path λ, which isn't calculated. Correlations that make electrons heavier are left out.", "These are the figures of the magnetic order that is given, and can change much with that order.", "The remaining notes are on the crystal's structure and ground state.", "r²SCAN can give a metal moments that are too large, or that the real one lacks, and can choose the wrong order."], "values": {"plasma_frequency_eV": 2.7, "rms_fermi_velocity_1e5_m_per_s": 3.25, "resistivity_times_mean_free_path_1e-16_ohm_m2": 22.8, "spin_polarisation_of_current_percent": 16}, "structure": {"cell": {"a": 5.312}, "sites": [["Ti", "6c", 0.25, 0, 0.5], ["Bi", "2a", 0, 0, 0]], "relaxed_in": "r²SCAN", "starting_structure": "a calculated one from the Alexandria database"}, "ground_state": {"method": "r²SCAN", "program": "dft", "energy_above_hull_meV_per_atom": 2, "magnetic_order": "ferromagnetic"}, "notes_on_the_results": {"notes": ["The mean plasma frequency is 2.05 eV for the majority spin and 1.76 eV for the minority spin, which add in squares. In these sums the two spins have 0.27 and 0.23 states per eV and atom, with root-mean-square velocities of 3.37 and 3.11 × 10⁵ m/s. With one relaxation time, the current's spin polarisation is 16%, in favour of the majority spin."]}, "run_times": {"this_property": ["r²SCAN single point with band energies (8 atoms, 864 k-points, bands at 28 k-points, spin-polarised): 25 s on 4 vCPUs (AMD EPYC).", "r²SCAN single point with band energies, 4 runs (8 atoms, 864 k-points, spin-polarised): from 10 s (bands at 60 k-points) to 19 s (bands at 320 k-points) on 16 vCPUs (AMD EPYC), summing to 60 s.", "BoltzTraP2, band interpolation and Boltzmann transport, 3 runs (8 atoms, 19 bands): from 5 s (28 irreducible k-points) to 5 s (140 irreducible k-points) on 4 vCPUs (AMD EPYC), summing to 15 s.", "Together these used 19 vCPU-minutes."]}}